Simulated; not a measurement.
{"formula": "Ag2GeS3", "space_group": "Cmc2_1", "property": "relaxed structure and ground state", "method": {"name": "r²SCAN-L", "program": "VASP 6.6.1", "in_general": "The crystal is relaxed with density functional theory in VASP, a plane-wave PAW code, using r²SCAN-L, a meta-GGA functional that takes the density's Laplacian in place of the orbitals' kinetic energy, with spin. DFT starts from a learned potential's guess (PET-MAD or PET-OMat) where that lies near the starting structure, and from the starting structure too where the guess goes far. A few collinear magnetic orders are tried wherever a moment survives, and the relaxation keeps the starting symmetry unless such an order lowers it. All this is at 0 K, for perfectly ordered crystals, without zero-point energy, spin–orbit coupling, a Hubbard U or long-range dispersion forces. VASP gives the energies, forces and stresses, and our own optimiser moves the atoms and the cell, with the stress corrected for the finite cutoff. With moments it converges badly in VASP at these settings. In our tests on 16 small magnets a tenth of its runs failed, and only four crystals had a result after four or more hours on 16 CPUs. Four elements that it doesn't take here converged in it to energies that seem too low by over 0.1 eV per atom, and a compound could do the same.", "caveats": ["In our tests this functional took one or more elements, which it isn't run on, to energies that seem too low by over 0.1 eV per atom. A compound could do the same."]}, "structure": {"cell": {"a": 11.812, "b": 7.106, "c": 6.465}, "sites": [["Ag", "8b", 0.1522, 0.139, 0], ["Ge", "4a", 0, 0.3436, 0.4698], ["S", "4a", 0, 0.3591, 0.8327], ["S", "8b", 0.1573, 0.2011, 0.3875]], "relaxed_in": "r²SCAN-L", "starting_structure": "a calculated one from the Materials Project", "before_relaxation": {"space_group": "Cmc2_1", "cell": {"a": 11.824, "b": 7.03, "c": 6.446}, "sites": [["Ag", "8b", 0.1554, 0.1498, 0], ["Ge", "4a", 0, 0.3392, 0.4721], ["S", "4a", 0, 0.3598, 0.8358], ["S", "8b", 0.1563, 0.1938, 0.3896]]}}, "values": {"volume_Å3_per_atom": 22.61, "density_g_per_cm3": 4.71, "formation_energy_eV_per_atom": -0.279, "band_gap_eV": 0.73, "least_direct_gap_eV": 0.94, "magnetic_order": "none"}, "notes_on_the_results": {"notes": ["Relaxed Ag₂GeS₃: space group Cmc2_1, 12 atoms in the primitive cell, 22.61 Å³ per atom, 4.71 g/cm³", "Neighbours: Ag has 4 S (1 at 2.53, 1 at 2.54 and 2 at 2.62 Å) [AgS₄ tetrahedron, angles 100 to 118°]. Ge has 4 S (2 at 2.18, 1 at 2.29 and 1 at 2.35 Å) [GeS₄ tetrahedron, angles 105 to 117°]. S1 has 2 Ge at 2.29 and 2.35 Å (115° apart) and 2 Ag at 2.62 Å. S2 has 1 Ge at 2.18 Å and 3 Ag (1 at 2.53, 1 at 2.54 and 1 at 2.62 Å). The shortest Ag–Ag distance is 3.60 Å, Ag–Ge 3.82 Å and Ge–Ge 3.92 Å.", "Formation energy: −0.279 eV per atom, from fcc Ag (space group Fm-3m), Ge (space group Fd-3m) and orthorhombic S₈ (space group Fddd).", "Magnetism: no moments survive from a start with parallel spins.", "Band gap (r²SCAN-L): 0.73 eV, indirect, from the zone-boundary point k = (1, 0, 0) to Γ. The least direct gap is 0.94 eV, at Γ. Here k is in the reciprocal axes of the conventional cell."]}, "run_times": {"this_calculation": ["VASP, r²SCAN-L single point (12 atoms, 3×3×3 k-mesh, spin-polarised, light settings): 3.1 min on 4 vCPUs (Intel Xeon).", "VASP, r²SCAN-L single point, 2 runs (12 atoms): 3.7 min (72 k-points) and 4.8 min (128 k-points) on 16 vCPUs (AMD EPYC).", "The learned potential PET-OMat, finite-difference Hessian to precondition DFT's relaxation (12 atoms): 9 s on 4 vCPUs (Intel Xeon).", "VASP, r²SCAN-L relaxation (12 atoms, 36 k-points, 4 steps): 4.9 min on 16 vCPUs (Intel Xeon).", "VASP, r²SCAN-L single point with band energies (12 atoms, 72 k-points, bands at 103 k-points): 7.2 min on 16 vCPUs (AMD EPYC).", "Together these used 5.7 vCPU-hours."]}}